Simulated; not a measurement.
{"formula": "Sr4Nb3VO12", "space_group": "Im-3m", "property": "core-level shift in X-ray photoemission", "of": {"line": "Nb 3d", "reference": "niobium, in space group 229"}, "method": {"name": "r²SCAN without a U or spin–orbit coupling, with a core electron lifted to the Fermi level on one atom in a supercell of 40 atoms, and the valence electrons relaxed (ΔSCF). Our own script subtracts the reference crystal's result", "program": "VASP 6.6.1", "known_error": "Our only tests on magnets were ten lines of Fe, Co, Ni, NiO, Co₃Sn₂S₂, CuBi₂O₄ and VN (to which r²SCAN gives moments), of which divalent Cu's lay 1.5 eV below the measured one, and the others from 0.7 below to 0.4 above, while in ionic oxides without moments most lines were about 1 eV too high."}, "notes": ["A positive shift is a higher binding energy than the reference's. The initial-state part is from the level's depth in the ground state, and the screening part is positive where the hole is screened less well than in the reference. Satellites, vibrations and surfaces are left out.", "The level's depth is from the crystal's own cell, and the screening part from two runs of the supercell with the same settings, with the hole and without. There the hole's atom is a species of its own, and the others may have softer PAW files.", "The reference was calculated at its measured structure.", "The remaining notes are on the crystal's structure and ground state.", "r²SCAN+U can choose the wrong magnetic order, or give one to a crystal that really has none."], "caution": "Some of these results are doubtful; see the notes after them.", "structure": {"cell": {"a": 8.025}, "sites": [["Sr", "8c", 0.25, 0.25, 0.25], ["Nb", "6b", 0, 0.5, 0.5], ["V", "2a", 0, 0, 0], ["O", "12d", 0.25, 0, 0.5], ["O", "12e", 0.2548, 0, 0]], "relaxed_in": "r²SCAN+U (U = 1 eV on V)", "starting_structure": "a calculated one from the Alexandria database"}, "values": {"binding_energy_from_the_fermi_level_eV": 205.08, "binding_energy_shift_eV": 2.78, "initial_state_part_eV": 3.17, "screening_part_eV": -0.4, "counted_from": "the Fermi level", "reference_counted_from": "the Fermi level"}, "ground_state": {"method": "r²SCAN+U", "program": "our DFT code", "energy_above_hull_meV_per_atom": 0, "magnetic_order": "antiferromagnetic", "kind_of_order_is_decided_in_this_method": false}, "notes_on_the_results": {"notes": ["The spins were started in the crystal's antiferromagnetic order, but without its U. The reference, niobium, is calculated with no moments allowed, so any shift includes what the moments themselves do. The hole changes its atom's valence moment from 0.0 to 0.8 μB. A real line then has satellites, and this is the energy of its best screened part.", "A magnetic oxide or halide that has no gap here may be a false metal, whose orbitals can rearrange throughout the supercell once the hole lowers the symmetry, and so make the hole too cheap. A cell of 80 atoms gives the same cost within 0.1 eV, which shows no sign of such a rearrangement. It doesn't tell whether the real crystal has a gap.", "The remaining notes are on the crystal's structure and ground state.", "The magnetic order is undecided, since the lowest states are too close to rank with confidence.", "The V ions lie on a symmetry axis and, by a rough count from the net moment, may have their d level partly filled. Uniform strains that split it led to no clearly lower state, but no run started from a Jahn–Teller distortion that alternates from ion to ion. So r²SCAN+U could have missed a gap that needs such a distortion, or an order of the orbitals or charges.", "The crystal comes out as a metal with its U, which suits insulators: a U favours moments, and an order of charges or orbitals that would open a gap can be missed."]}, "run_times": {"this_property": ["VASP, r²SCAN ground state with its core levels, 2 runs: 19 s (1 atom, 23×23×23 k-mesh) and 22 min (40 atoms, 256 k-points, spin-polarised) on 16 vCPUs (AMD EPYC).", "VASP, r²SCAN ΔSCF core-level binding energy from a ground state and a core-hole run, 3 runs: from 7.2 min (27 atoms, 4×4×4 k-mesh) to 34 min (80 atoms, 3×3×3 k-mesh, spin-polarised) on 16 vCPUs, summing to 62 min.", "Together these used 22 vCPU-hours.", "Its runs, timed or not, include those on its reference."]}}